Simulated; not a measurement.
{"formula": "CuZnGe2O6", "space_group": "C2/c", "property": "refractive index and optical absorption", "method": {"name": "r²SCAN by independent particles, moved to HSE06's gap, without excitons, local fields, phonons or spin–orbit coupling", "program": "dft", "known_error": "We have no test on magnets, and in our tests on 54 other crystals with direct gaps over 1.2 eV, it missed the refractive index measured below the gap by 3% on average."}, "notes": ["The onsets share the error of HSE06's gap. In our tests on nine magnetic oxides of copper, HSE06's gap was always wider than the measured one, by 1.4 eV on average.", "Coordinates of k are in the reciprocal axes of the conventional cell.", "The remaining notes are on the crystal's structure and ground state.", "r²SCAN can choose the wrong magnetic order, or give one to a crystal that really has none."], "caution": "Some of these results are doubtful; see the notes after them.", "values": {"refractive_index_at_long_wavelengths": 1.83, "electronic_permittivity": 3.35, "refractive_index_at_589_nm": 1.86, "refractive_index_at_589_nm_by_polarisation": {"at 31° from a": 1.83, "along b": 1.85, "at 46° from c": 1.9}, "birefringence_at_long_wavelengths": 0.061, "birefringence_at_589_nm": 0.066, "abbe_number": 39, "onset_of_direct_absorption_at_1_per_μm_eV": 3.75, "onset_above_band_gap_eV": 0.25, "onset_of_direct_absorption_at_10_per_μm_eV": 4.38, "direct_absorption_at_589_nm_per_μm": 0, "efficiency_of_an_ideal_solar_cell_0.5_μm_thick_by_direct_absorption_percent": 0.3}, "structure": {"cell": {"a": 9.838, "b": 9.302, "c": 5.139, "beta": 105.72}, "sites": [["Cu", "4e", 0, 0.0956, 0.25], ["Zn", "4e", 0, 0.7392, 0.25], ["Ge", "8f", 0.2009, 0.4079, 0.2856], ["O", "8f", 0.1132, 0.0924, 0.6206], ["O", "8f", 0.1191, 0.2587, 0.1162], ["O", "8f", 0.1439, 0.4362, 0.582]], "relaxed_in": "r²SCAN", "starting_structure": "a calculated one from the Alexandria database"}, "ground_state": {"method": "r²SCAN", "program": "dft", "energy_above_hull_meV_per_atom": 62, "magnetic_order": "antiferromagnetic"}, "notes_on_the_results": {"notes": ["Every transition is moved up by 2.61 eV, which makes the least direct gap 3.75 eV, as in HSE06. The band gap in HSE06 is 3.50 eV, and without phonons nothing is absorbed between the two.", "The transition across r²SCAN's least direct gap, at a point near k = (0.33, 0, 0.33), is forbidden or nearly so: its Kane energy 2|p|²/m is under 0.01 eV. No transition at that point up to 3.0 eV higher has a mean Kane energy of 1 eV.", "The polarisations' onsets lie close together: their spread, from where one reaches 1 per μm to where all do, is 0.02 eV.", "Up to 11 eV, the mean ε₂, smoothed by 0.1 eV, has peaks of 0.53 at 4.4 eV, 0.62 at 4.8 eV and 1.1 at 5.4 eV.", "The shift exceeds the gap that it corrects, so the strength of the absorption near the edge is uncertain. Where that absorption is strong, the index is uncertain too, even at long wavelengths. In a magnet one shift for all transitions is crude, and those within an ion's own shell, which colour many such crystals, are missing.", "The remaining notes are on the crystal's structure and ground state.", "Without a U, the gap in r²SCAN of a compound with moments on an open d shell can be several times too narrow."]}, "run_times": {"this_property": ["HSE06 single point with band energies (20 atoms, 36 k-points, bands at 8 k-points, spin-polarised): 83 s on 16 vCPUs (AMD EPYC).", "r²SCAN single point with independent-particle optics (20 atoms, 180 k-points, 90-point k-mesh for the optics, 148 bands, k·p interpolation between the k-points, spin-polarised): 60 s on 16 vCPUs (AMD EPYC).", "r²SCAN single point with independent-particle optics (20 atoms, 180 k-points, 1 k-point for the optics, 25 empty bands, spin-polarised): 89 s on 16 vCPUs (AMD EPYC).", "Together these used 62 vCPU-minutes."]}}